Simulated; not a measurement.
{"formula": "LiV3Cl8", "space_group": "R-3m", "property": "magnetic ground state among collinear orders", "method": {"name": "r²SCAN+U+rVV10 (U = 1 eV on V)", "program": "our DFT code", "known_error": "On oxides and halides with a U in our tests, it told rightly whether a magnet has a net moment or is an antiferromagnet in 158 of 184, missed measured ordered moments by 0.3 μB on average, and gave an order to 10 of 11 that really have none. Its competing phases and elements may have used any of our builds. Put on one zero, their energies agreed within 0.13 meV per atom in nine of ten, but about one magnetic run in fifty ended in another state."}, "notes": ["The moments are spins alone, and a site's is that within a sphere whose radius is about 0.4 of its atom's shortest bond.", "The polarisation is averaged over about 0.1 eV."], "caution": "Some of these results are doubtful; see the notes after them.", "structure": {"cell": {"a": 7.179, "c": 17.241}, "sites": [["Li", "3a", 0, 0, 0], ["V", "9e", 0.5, 0, 0], ["Cl", "6c", 0, 0, 0.2529], ["Cl", "18h", 0.1613, 0.8387, 0.5894]], "relaxed_in": "r²SCAN+U+rVV10 (U = 1 eV on V)", "starting_structure": "a guess, made by putting other elements into another crystal's structure, and relaxing or resizing it with learned potentials"}, "values": {"magnetic_order": "ferromagnetic", "kind_of_order_is_decided_in_this_method": false, "net_moment_μB_per_formula_unit": 8.0, "magnetisation_T": 0.36, "site_moments_μB": {"V": 2.27}, "spin_polarisation_at_fermi_level_percent": 100, "whole_band_gap_of_the_insulating_spin_eV": 5.01, "list_of_orders": [{"order": "parallel spins", "energy_meV_per_magnetic_atom": 0}, {"order": "spins opposed in none of the V–V pairs at 3.59 Å, all at 6.11 Å and none at 6.22 Å", "energy_meV_per_magnetic_atom": 1.2}, {"order": "spins opposed in 1/3 of the V–V pairs at 3.59 Å, 1/3 at 6.11 Å and 2/3 at 6.22 Å", "energy_meV_per_magnetic_atom": 8.3}, {"order": "spins opposed in 2/3 of the V–V pairs at 3.59 Å, 2/3 at 6.11 Å and 2/3 at 6.22 Å", "energy_meV_per_magnetic_atom": 24}]}, "ground_state": {"method": "r²SCAN+U+rVV10", "program": "our DFT code", "energy_above_hull_meV_per_atom": 0}, "repeats": [{"of": "relaxation and ground state", "report": ["VASP relaxed LiV₃Cl₈ again in r²SCAN+U+rVV10, from our DFT code's structure and magnetic order, with VASP's own PAW files. Our DFT code's values are in brackets.", "It has space group R-3m, with a = 7.174 Å (7.179 Å), c = 17.247 Å (17.241 Å), and no atom shifted by more than 0.001 Å within the cell.", "Formation energy: −1.641 eV per atom (−1.660).", "Volume: 21.35 Å³ per atom (21.38).", "Gap: 0.00 eV (0.00).", "Net moment: 8.00 μB per formula unit (8.00).", "Largest site moment: 2.27 μB (2.27).", "VASP's U acts within its atomic spheres, on other orbitals than our DFT code's, so the codes differ more than they would without a U. VASP's fitted energies for V and Cl were matched to our DFT code's results, so the formation energies agree partly by construction.", "The repeat ended in the magnetic order that it was started in.", "VASP can't search for the lowest filling of the d orbitals, so it was started from the one that our DFT code found, and kept that. Started from free atoms instead, it finds the same filling."], "run_times": {"this_calculation": ["The learned potential PET-OMat, finite-difference Hessian to precondition DFT's relaxation (12 atoms): 10 s on 4 vCPUs (Intel Xeon).", "VASP, r²SCAN+U+rVV10 relaxation (12 atoms, 8×8×8 k-mesh, spin-polarised, 3 steps): 23 min on 32 vCPUs (AMD EPYC).", "VASP, r²SCAN+U+rVV10 single point (12 atoms, 8×8×8 k-mesh, spin-polarised): 15 min on 16 vCPUs (Intel Xeon).", "VASP, r²SCAN+U+rVV10 single point with band energies (12 atoms, 8×8×8 k-mesh, bands at 75 k-points, spin-polarised): 12 min on 32 vCPUs (AMD EPYC).", "Together these used 23 vCPU-hours."]}}], "notes_on_the_results": {"notes": ["By their coarse meshes of k-points, the list's energies can be several meV off.", "The crystal's relaxation began in space group C2/m with 12 atoms in the primitive cell, and ended within 0.03 Å of the higher symmetry of space group R-3m.", "The magnetic order is undecided, since the lowest states are too close to rank with confidence. One of them has opposed spins and no net moment, and the values are for another.", "This is the lowest state found from 13 collinear starts. The list's distances and energies, per V, are from rougher runs with fewer k-points, on the structure relaxed from parallel spins. With the two compared states relaxed and with the full k-points, the best other state lies 1.6 meV per V higher. The list leaves out further states, from +24 up.", "The electrons with a U may settle in several states, and this is the lowest that a search found in this cell.", "The ground state's Fermi level lies about 0.2 eV below a gap of about 2.4 eV, with 1 hole between them for every 12 atoms. It is a half-metal, with its gap in the minority spin.", "The crystal comes out as a metal with its U, which suits insulators: a U favours moments, and an order of charges or orbitals that would open a gap can be missed."]}}